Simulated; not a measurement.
{"formula": "TiRu4Al3", "space_group": "I4/mmm", "property": "plasma frequency and Fermi velocity", "method": {"name": "r²SCAN", "program": "The DFT code and BoltzTraP2 26.3.1", "known_error": "In our tests on 28 metals, its plasma frequencies missed the measured ones by 13% in the median and were mostly too high, most of all in the magnets Fe and FeSn, at 1.7 and 2.6 times the measured."}, "notes": ["BoltzTraP2 interpolated the bands from 444 irreducible k-points. The sums over the Fermi surface are at 300 K, without spin–orbit coupling. The plasma frequency is Drude's, unscreened. All electrons are taken to have one mean free path λ, which isn't calculated. Correlations that make electrons heavier are left out."], "values": {"plasma_frequency_eV": 5.24, "rms_fermi_velocity_1e5_m_per_s": 4.16, "resistivity_times_mean_free_path_1e-16_ohm_m2": 8.28, "lowest_plasma_frequency_eV": 4.69, "highest_plasma_frequency_eV": 5.5, "resistivity_times_mean_free_path_along_best_axis_1e-16_ohm_m2": 8.0, "resistivity_times_mean_free_path_along_worst_axis_1e-16_ohm_m2": 8.91}, "structure": {"cell": {"a": 4.256, "c": 11.974}, "sites": [["Ti", "2a", 0, 0, 0], ["Ru", "8g", 0, 0.5, 0.1275], ["Al", "2b", 0, 0, 0.5], ["Al", "4e", 0, 0, 0.2505]], "relaxed_in": "r²SCAN", "starting_structure": "a calculated one from the Alexandria database"}, "ground_state": {"method": "r²SCAN", "program": "dft", "energy_above_hull_meV_per_atom": 0, "magnetic_order": "none"}, "notes_on_the_results": {"notes": ["The plasma frequency is 5.50 eV in the ab plane and 4.69 along c, with a root mean square of 5.24. On their own k-mesh, these sums have 0.82 states per eV and atom at the Fermi level.", "The resistivity times λ is 8.00 × 10⁻¹⁶ Ω m² in the ab plane and 8.91 along c, with a harmonic mean of 8.28."]}, "run_times": {"this_property": ["r²SCAN single point with band energies, 2 runs (8 atoms, 400 k-points): 10 s (bands at 87 k-points) and 12 s (bands at 180 k-points) on 4 vCPUs (AMD EPYC).", "r²SCAN single point with band energies, 3 runs (8 atoms, 400 k-points): from 9 s to 9 s (both of those: bands at 320 k-points) on 16 vCPUs (AMD EPYC), summing to 27 s.", "BoltzTraP2, band interpolation and Boltzmann transport, 3 runs (8 atoms): from 10 s (9 bands, 180 irreducible k-points) to 13 s (9 bands, 444 irreducible k-points) on 4 vCPUs (AMD EPYC), summing to 34 s.", "Together these used 11 vCPU-minutes."]}}